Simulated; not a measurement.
{"property": "formation energy and charge levels of a defect in a 2D semiconductor or insulator", "host": "monolayer PdSe₂ (pentagonal)", "formula": "PdSe2", "defect": "Pt on a site of Se", "symbol": "Pt_Se", "series": ["Atoms on a site of Se, in monolayer PdSe₂, with what is put in changing", "Monolayers with Pt on the site of an anion, with the host changing"], "method": "Plane-wave PAW DFT in our DFT code, on a free-standing monolayer that repeats only in its plane, with no symmetry and no vibrations. r²SCAN+rVV10 made 75 rough relaxations in a cell of 48 sites at one k-point, from different sites, remade bonds, random moves and net spins, and from the lowest neutral shapes among 120 relaxations in a learned potential. The search had no starts from the learned potential PET-MAD. In 3,051 other cases its starts gave a neutral form over 0.1 eV (4% of a typical gap) below the other first starts' in 1.0%, and such a form of another defect in 2.4%. That test covered only neutral states. r²SCAN+rVV10 relaxed the lowest few at each charge in the main cell of 72 sites at Γ, and HSE06, which has no dispersion here, relaxed the lowest few of those, and each charge's shape at the next. r²SCAN+rVV10 also tried HSE06's lowest. rev-vdW-DF2 relaxed only r²SCAN+rVV10's lowest, or failing that HSE06's. Each of these three functionals has its own lattice, which is held. Forces were brought under 0.025 eV/Å. The charges from −2 to +2 were tried. The screened hybrid is a single point on HSE06's structure. It is r²SCAN with a share of exact exchange that follows the sheet's calculated screening, from 7% at short range to 100% at long range. Spin–orbit coupling is only in the values that name it, which are single points with any moment along the normal. Each listed charge's lowest state in the main cell was tested by our DFT code's search for lower electronic states. A charged cell is corrected to a lone defect by our own form of the dielectric-slab correction (after Komsa and others, Phys. Rev. X 4, 031044), with r²SCAN+rVV10's static polarisabilities and the far atoms' potentials. The large cell has 180 sites. VASP 6.6.1 repeated r²SCAN+rVV10's structures as single points.", "lab_check_and_known_error": "This kind missed its lab check for levels, sites and ionisation energies, and passed it for the type of doping. The levels were measured by tunnelling in Mo and W dichalcogenides on substrates, while these sheets are free, and are themselves uncertain by 0.1 to 0.35 eV. With spin–orbit shifts added, HSE06's one-electron levels missed 21 measured depths by 0.30 eV on average (14% of the gap, against a mark of 10%), mostly by being shallower, and ordered 87% of clearly different pairs rightly. Its charge transition levels missed 12 by 0.29 eV (15%), the screened hybrid's by 0.27 (14%), and both ordered only 55% rightly. HSE06 had the measured type of doping in 24 of 26 cases, and the site, shape or spin in 10 of 14, some of them measured on thicker crystals, and two hosts' ionisation energies missed by 3% on average. Before doubtful measurements were set aside those were 25 of 29, 10 of 15 and, for three hosts, 6%. No formation energy was checked against a measurement. In r²SCAN+rVV10, and mostly in Mo and W dichalcogenides, a cell about twice as large moved formation energies and levels by 0.02 eV on average (under 1% of the mean energy or gap), though a shallow carrier's can move by 0.2. In that functional VASP repeated 49 formation energies to 0.02 eV on average (0.7% of their mean size), and 99 levels to under 0.01 eV (0.3% of the gap). In 59 cases from across this kind, a search with three times the starts found an HSE06 state that was over 0.1 eV lower (4% of a typical gap) at 10 of 195 charges, by up to 0.85 eV, though at none in a Mo or W dichalcogenide.", "definitions": "A defect counts as named while its guests stay near their sites and no other atom leaves its own by most of a bond. Other defects of the same atoms, such as swaps, weren't searched in full. Charge transition levels are thermodynamic, between the lowest shapes and spins found at each charge, and include the weakly screened energy of charging a sheet in vacuum. Of the band gaps, only the screened hybrid's and G₀W₀'s have that energy too, so a level just beyond another method's edge (a negative depth) can be inside a free sheet's gap. The screened hybrid's depths can be a few tenths of an eV too large, as its gap is mostly wider than G₀W₀'s and lacks spin–orbit coupling. A substrate or a dielectric would narrow the gap, and make donors and acceptors shallower. A carrier spreads over the cell if its mean weight on the outer half of the atoms is over 60% of that on all. A charge that is only such a carrier isn't counted, and a method that doesn't hold a charge has no value for its levels. A defect that is positive at mid-gap acts as a donor, and one that is negative as an acceptor, while a neutral one may still be a deep trap. There two charges are given where a level lies within 0.1 eV, and a neutral defect's spread carrier counts as given up. The screening length is 2π times the in-plane polarisability. One-electron levels are Kohn–Sham eigenvalues above that method's valence band, aligned by the far atoms with no charge correction. They're among the ten bands on either side of the last filled one, less those that spread over the cell. Without spin or spin–orbit coupling each holds two electrons. HSE06's solid reservoirs have r²SCAN+rVV10's cells, which are scaled to its own minimum unless they hold layers, chains or molecules. In a limit that is rich in one of the host's elements, the monolayer sets the other's, and no further compound is considered. A method in which the monolayer is unstable against its elements has no such limits. Heights count from the bent sheet, and nearest atoms are in Å from the defect's middle, with z along the normal. Moments are Hirshfeld's. A small v is a vacancy.", "notes": ["HSE06 suits metals poorly, so its formation energies that rest on metallic Pd are less sure, though the levels don't rest on that. In HSE06, r²SCAN+rVV10 and rev-vdW-DF2 that metal has a cohesion of about 3.0, 4.4 and 4.0 eV an atom.", "HSE06 suits metals poorly, so its formation energies that rest on metallic Pt are less sure, though the levels don't rest on that. In HSE06, r²SCAN+rVV10 and rev-vdW-DF2 that metal has a cohesion of about 4.9, 6.1 and 5.9 eV an atom.", "Pt_Se(0) is counted, in r²SCAN+rVV10 and the runs that start from it, with another shape. There: One Pt lies 0.21 Å sideways from a site of Se, with 2 Se at 2.31 and 2.83 Å and 2 Pd at 2.52 and 2.56 Å. The sheet bends by 0.3 Å across the cell.", "Pt_Se(-1) bends or strains the whole cell, so its energy depends on the cell's size.", "At the charge +2, r²SCAN+rVV10 didn't hold a further hole at the defect.", "At the charge +1, r²SCAN+rVV10 didn't hold a further hole at the defect.", "In HSE06 the level to the charge -2 lies well inside the conduction band, and isn't listed."], "host_values": {"lattice_constants_Å": {"HSE06": [5.681, 5.846], "r²SCAN+rVV10": [5.642, 5.846], "rev-vdW-DF2": [5.678, 5.882]}, "bonds_in_HSE06_Å": {"Se–Se": [2.37], "Pd–Se": [2.43, 2.44]}, "band_gap_eV": {"HSE06": 2.21, "screened hybrid": 2.8, "r²SCAN+rVV10": 1.61, "rev-vdW-DF2": 1.39, "r²SCAN+rVV10 with spin–orbit coupling": 1.6, "G₀W₀ from r²SCAN, on HSE06's structure": 2.54}, "valence_band_from_the_vacuum_eV": {"HSE06": -5.97, "screened hybrid": -6.3, "r²SCAN+rVV10": -5.61, "rev-vdW-DF2": -5.6, "r²SCAN+rVV10 with spin–orbit coupling": -5.61}, "static_screening_length_in_r²SCAN+rVV10_Å": 28.5, "formation_energy_eV_per_formula_unit": {"HSE06": -1.3, "r²SCAN+rVV10": -0.51, "rev-vdW-DF2": -0.38}}, "formation_energy_when_neutral_eV": {"caution": "Some of these results are doubtful; see the notes after them.", "from fcc Pt and solid Se (P3_121)": {"HSE06": 2.23, "r²SCAN+rVV10": 2.45, "rev-vdW-DF2": 2.23, "r²SCAN+rVV10 in the large cell": 2.43, "r²SCAN+rVV10 in VASP": 2.41}, "on the two limits": "They are lower bounds, since a guest's own compounds with the host's elements may form first, which can raise them by several eV.", "Se-rich, with Pt from fcc Pt": {"HSE06": 2.23, "r²SCAN+rVV10": 2.45, "rev-vdW-DF2": 2.23}, "Pd-rich, with Pt from fcc Pt": {"HSE06": 1.57, "r²SCAN+rVV10": 2.19, "rev-vdW-DF2": 2.04}, "notes_on_the_results": {"caution": ["At the charge 0, r²SCAN+rVV10 has another shape or spin than HSE06, and rev-vdW-DF2 starts from that."]}}, "charge_with_the_Fermi_level_at_mid_gap": {"HSE06": "0", "screened hybrid": "0", "r²SCAN+rVV10": "0", "rev-vdW-DF2": "0"}, "charges_stable_within_the_gap": {"HSE06": [0, -1], "screened hybrid": [0, -1]}, "charge_transition_levels": [{"transition": "(0/-1)", "caution": "Some of these results are doubtful; see the notes after them.", "from_the_vacuum_eV": {"HSE06": -3.97, "screened hybrid": -4.02, "r²SCAN+rVV10": -4.01, "rev-vdW-DF2": -4.14, "r²SCAN+rVV10 with spin–orbit coupling": -4.03, "r²SCAN+rVV10 in the large cell": -4.02, "r²SCAN+rVV10 in VASP": -4.01}, "above_the_valence_band_eV": {"HSE06": 2.01, "screened hybrid": 2.28, "r²SCAN+rVV10": 1.6, "rev-vdW-DF2": 1.45, "r²SCAN+rVV10 with spin–orbit coupling": 1.58, "r²SCAN+rVV10 in the large cell": 1.6}, "below_the_conduction_band_eV": {"HSE06": 0.2, "screened hybrid": 0.53, "r²SCAN+rVV10": 0.01, "rev-vdW-DF2": -0.06, "r²SCAN+rVV10 with spin–orbit coupling": 0.03, "r²SCAN+rVV10 in the large cell": 0.01}, "notes_on_the_results": {"caution": ["At the charge 0, r²SCAN+rVV10 has another shape or spin than HSE06, and rev-vdW-DF2 starts from that."]}}], "agreement_of_the_methods": "HSE06, r²SCAN+rVV10 and rev-vdW-DF2 agree on the sign of the formation energy from the elements, and span 0.22 eV, or 9% of the largest. HSE06, screened hybrid, r²SCAN+rVV10 and rev-vdW-DF2 agree on its charge at mid-gap. From the vacuum, the 4 functionals' (0/-1) levels span 0.17 eV, or 8% of HSE06's gap.", "states": [{"charge": 0, "method": "HSE06", "net_spin_μB": 0, "structure": "One Pt lies 0.07 Å outwards from a site of Se, with 1 Se at 2.29 Å and 2 Pd at 2.55 and 2.57 Å. The sheet bends by 0.2 Å across the cell.", "Bader_charges_e": ["Pt -0.15"], "one_electron_levels_in_the_gap_eV": {"HSE06": ["1.90 (×2): empty, 45% on Se, 36% on Pd, 19% on Pt"], "r²SCAN+rVV10 with spin–orbit coupling": ["1.21 (×2): empty", "1.29 (×2): empty"]}, "nearest_atoms": ["Pt 0.00 0.00 0.71", "Se -1.15 1.33 -0.76", "Pd 2.30 0.71 -0.19", "Pd -0.64 -2.27 -0.26", "Se 1.56 -2.80 0.60", "Se 1.69 2.87 0.69", "Pd -3.38 0.65 -0.01", "Se -2.85 -1.54 -0.92", "Se 2.90 -1.54 -0.90", "Pd -0.55 3.58 0.01"]}, {"charge": -1, "method": "HSE06", "net_spin_μB": 1, "structure": "One Pt lies 0.19 Å inwards and 0.37 Å sideways from a site of Se, with 2 Se at 2.34 and 2.59 Å and 2 Pd at 2.56 Å. The sheet bends by 0.6 Å across the cell.", "largest_moments_μB": ["Pd 0.30", "Pt 0.22", "Se 0.08", "Pd 0.08", "Se 0.06"], "Bader_charges_e": ["Pt -0.15"], "one_electron_levels_in_the_gap_eV": {"HSE06": ["0.10: up, filled, 61% on Se, 29% on Pd, 10% on Pt", "0.22: up, filled, 60% on Se, 23% on Pd, 16% on Pt", "1.31: up, filled, 46% on Se, 37% on Pd, 17% on Pt", "1.96: up, empty, 51% on Se, 40% on Pd, 9% on Pt", "0.04: down, filled, 63% on Se, 32% on Pd, 5% on Pt", "0.14: down, filled, 61% on Se, 30% on Pd, 10% on Pt", "0.26: down, filled, 59% on Se, 22% on Pd, 19% on Pt", "1.97: down, empty, 51% on Se, 40% on Pd, 9% on Pt"], "r²SCAN+rVV10 with spin–orbit coupling": ["0.01: filled", "0.09 (×2): filled", "0.24 (×2): filled", "1.14: filled", "1.37 (×2): empty", "1.50: empty"]}, "charge_correction_eV": 0.68, "nearest_atoms": ["Pt 0.00 0.00 0.12", "Se -1.25 1.69 -0.89", "Pd -0.92 -2.09 -1.04", "Pd 2.24 1.07 -0.54", "Se 1.27 -2.25 0.02", "Se 1.50 3.11 0.54", "Se 2.89 -1.13 -1.32", "Pd -3.53 0.99 -0.26", "Se -3.11 -1.14 -1.39", "Pd -0.70 3.92 -0.06"], "next_states_found": [{"higher_by_eV": {"HSE06": 0.09}, "net_spin_μB": 1, "structure": "One Pt lies 0.46 Å inwards and 0.40 Å sideways from a site of Se, with 2 Se at 2.31 and 2.86 Å and 3 Pd at 2.56, 2.60 and 3.21 Å. The sheet bends by 0.4 Å across the cell."}]}], "run_times": ["r²SCAN+rVV10 single point in our DFT code (48 atoms): 26 s on 4 vCPUs (AMD EPYC).", "r²SCAN+rVV10 rough relaxations of the search, up to eight in turn, in our DFT code, 19 runs (48 atoms): 106 to 2,270 s each on 4 vCPUs (AMD EPYC 9755).", "relaxations with a learned potential, and not DFT (48 atoms): 5 s on one shared H100.", "r²SCAN+rVV10 single point in our DFT code, 5 runs (72 atoms): 35 to 208 s each on 16 vCPUs (AMD EPYC, AMD EPYC 9755).", "r²SCAN+rVV10 relaxation in our DFT code, 10 runs (72 atoms): 179 to 860 s each on 16 vCPUs (AMD EPYC 9755).", "HSE06 single point in our DFT code (72 atoms): 16 s on one H200.", "HSE06 relaxation in our DFT code, 13 runs (72 atoms): 13 to 45 s each on one H100.", "HSE06 search for a lower electronic state in our DFT code, 5 runs (72 atoms): 28 to 43 s each on one H100.", "r²SCAN+rVV10 search for a lower electronic state in our DFT code, 4 runs (72 atoms): 399 to 456 s each on 16 vCPUs (AMD EPYC 9755).", "screened hybrid single point in our DFT code (72 atoms): 30 s on one H200.", "screened hybrid single point with a search for a lower electronic state in our DFT code, 3 runs (72 atoms): 48 to 121 s each on one H100.", "rev-vdW-DF2 single point in our DFT code (72 atoms): 23 s on 16 vCPUs (AMD EPYC).", "rev-vdW-DF2 relaxation with a search for a lower electronic state in our DFT code, 3 runs (72 atoms): 120 to 266 s each on 16 vCPUs (AMD EPYC 9755).", "r²SCAN+rVV10 spin–orbit single point in our DFT code (72 atoms): 17 s on one H100.", "r²SCAN+rVV10 spin–orbit single point with a search for a lower electronic state in our DFT code, 3 runs (72 atoms): 21 to 37 s each on one H100.", "r²SCAN+rVV10 single point in our DFT code (180 atoms): 13 s on one H200.", "r²SCAN+rVV10 relaxation in our DFT code, 3 runs (180 atoms): 23 to 50 s each on one H100."]}